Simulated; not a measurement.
{"formula": "Ni6GeSb", "space_group": "P4/mmm", "property": "Mössbauer parameters", "of": {"nucleus": "121Sb"}, "method": {"name": "r²SCAN", "program": "dft", "known_error": "In our tests its isomer shifts missed 16 measured ones by 0.5 mm/s on average, and its quadrupole couplings missed 83 measured ones of various elements, three of them Sb's, by 10% in the median."}, "notes": ["The parameters are for atoms at rest. Velocities are for the γ ray of 37.13 keV. The coupling is eQVzz, for the ground level's tabulated quadrupole moment Q of −543 mb (Stone, IAEA, INDC(NDS)-0833, 2021).", "The isomer shift is against InSb, from the density at the nucleus by a straight line that is fitted to the measured shifts of 16 sites. In our tests that line put InSb itself at +0.47 mm/s, and not at zero. How well it ranks similar crystals hasn't been tested.", "Spin–orbit coupling is left out, which can move the gradients at and beside Sb. In our tests it moved some heavy elements' by next to nothing, and Bi's in Bi₂Se₃ by over half."], "values": {"sites": {"Sb": {"isomer_shift_mm_per_s": 2.88, "quadrupole_coupling_mm_per_s": -1.37, "Vzz_1e21_V_per_m2": 3.13, "asymmetry": 0, "Vzz_axis": "along c"}}}, "structure": {"cell": {"a": 3.623, "c": 7.19}, "sites": [["Ni", "1a", 0, 0, 0], ["Ni", "1b", 0, 0, 0.5], ["Ni", "4i", 0, 0.5, 0.2382], ["Ge", "1c", 0.5, 0.5, 0], ["Sb", "1d", 0.5, 0.5, 0.5]], "relaxed_in": "r²SCAN", "starting_structure": "a calculated one from the Alexandria database"}, "ground_state": {"method": "r²SCAN", "program": "dft", "energy_above_hull_meV_per_atom": 24, "magnetic_order": "none"}, "notes_on_the_results": {"notes": ["By Löwdin's projections, Sb's valence shell holds 1.61 s and 3.56 p electrons, of which the p orbital along the axis of Vzz holds 1.17 electrons, and the two across it 1.20 each on average. These counts move charge from anions to cations, so they compare only between sites with like neighbours, and to about 0.03 electron. In our tests an imbalance of under 0.2 electron followed the gradient poorly. In a few test crystals an s electron was worth about −19 mm/s of shift, and a p electron +1."]}, "run_times": {"this_property": ["r²SCAN single point with electric field gradients (8 atoms, 4,096 k-points): 20 s on 16 vCPUs (AMD EPYC).", "r²SCAN single point with electric field gradients (8 atoms, 1,960 k-points): 42 s on 4 vCPUs (AMD EPYC).", "r²SCAN single point (8 atoms, 968 k-points): 33 s on 4 vCPUs (AMD EPYC).", "Together these used 10 vCPU-minutes."]}}